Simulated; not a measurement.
{"series": "Hyperfine couplings: oxygen vacancies in amorphous In–Zn oxide (In:Zn = 1:1)", "what_changes": "the site", "about": "These values are gathered from the members' own records, and the series may have further members that aren't given here. A pair of members is compared in the methods that have both. The methods disagree on it if two put it in opposite orders, each by more than any stated margin, and it's otherwise too close to tell if one is within that margin. Signs are counted likewise. A percentage is null where the mean size is within the margin. Agreement between methods doesn't show that they're right.", "quantities": [{"quantity": "the standard deviation of the whole ESR pattern at charge +1, in mT", "methods_and_checks": ["Plane-wave PAW DFT in VASP 6.6.1, with the potentials In_d, Ga_d_GW, Zn, O and H, at 450 eV, in a periodic amorphous cell of about 72 metal atoms, made self-consistent at the one k-point (¼, ¼, ¼). Each run begins with a rough one in PBEsol, which in a charged cell gives a BRMIX warning, as it starts from neutral atoms. Every run is a single point at a structure that r²SCAN relaxed in our DFT code, in a cell that a learned potential had quenched. A defect's structure is a minimum from a search about one site. It needn't be the lowest there, nor its charge the stable one. The cell has one defect for about 100 O, and a uniform background cancels any charge. Its O are matched to the perfect film's by the least movement, which also names any vacant site, and a distance from the defect is from the nearest of that site and its H. r²SCAN and LAK are meta-GGAs, and HSE06 is a screened hybrid. A hyperfine coupling, as ESR or ENDOR sees it, is between the cell's one unpaired electron and a nucleus, with the atoms at rest, scalar relativity and no spin–orbit coupling. It has an isotropic (Fermi contact) part and a dipolar one, and its principal values include both. The core's polarisation is included for O, and left out for the metals. The nuclear g-factors are 5.586 for ¹H, −0.758 for ¹⁷O, 1.231 for ¹¹⁵In, 1.344 for ⁶⁹Ga and 0.350 for ⁶⁷Zn, from PySCF's table. An atom's spin is that within its own sphere, so the atoms' spins add up to less than one, and H's small sphere holds only about 37% of a neutral H atom's. The spread is the share of the atoms over which the spin lies, by the participation ratio of their spins' sizes. The pattern's standard deviation is that in field of all the ESR lines together, resolved splittings included, from the couplings of all the cell's In, Ga and H, taken as those isotopes, over all directions, at a g of 2 and in a much greater field. It isn't one line's width, and where one nucleus gives most of it, ESR may see separate lines. In, Ga and Zn count as bonded to O within 2.65, 2.35 and 2.5 Å, and to H within 2.45, 2.2 and 2.25, and H to O within 1.3. Such a form is almost never the stable one, and many sites have none. Of about 2,100, 99% lay over the mean of the two neighbouring charges in HSE06, and a neutral H atom by 1.7 to 3.2 eV. In eight small radicals in r²SCAN, each element's largest principal values were on average within 3% of those of PySCF with all electrons. In another, whose spin lies in a p orbital of O, r²SCAN's isotropic part there was 50% too large, and HSE06's 4%. At a Zn with spin in its d shell, the core's term that is left out can exceed the isotropic coupling. In six defects' cells in r²SCAN, four k-points moved the largest isotropic coupling by at most 3%, though in three the gap closed, so a larger cell, which wasn't tried, might not hold the electron so. LAK's and HSE06's values are at r²SCAN's structure, and would differ at their own. No second code has repeated a film. Against the largest principal values at ten nuclei, of interstitial Zn in ZnSe, H in CaF₂, muonium in MgO and the radicals ZnH, GaO and InO, HSE06's median miss was 5%, with eight within 30%, which passes our bars of 15% and three quarters. r²SCAN's was 5%, and LAK's 6%. But the only Ga and In among them, in GaO and InO, were 46 and 68% too small in HSE06, 30 and 44% in r²SCAN, and 10 and 12% in LAK. We found no measured coupling of a vacancy, or in a film."], "members": [{"member": "cell 1, site 74", "note": "Its form is shallow in r²SCAN, and may ionise in a larger cell.", "r²SCAN": 507.2, "LAK": 528.9, "HSE06": 549.4}, {"member": "cell 1, site 87", "note": "Its form is shallow in r²SCAN, and may ionise in a larger cell.", "r²SCAN": 308.9, "LAK": 316.0, "HSE06": 337.8}, {"member": "cell 1, site 97", "note": "Its form is shallow in r²SCAN, and may ionise in a larger cell.", "r²SCAN": 331.7, "LAK": 343.5, "HSE06": 359.1}, {"member": "cell 2, site 108", "r²SCAN": 235.1, "LAK": 243.2, "HSE06": 262.8}, {"member": "cell 2, site 93", "note": "Its form is shallow in r²SCAN, and may ionise in a larger cell.", "r²SCAN": 364.7, "LAK": 380.5, "HSE06": 405.9}, {"member": "cell 3, site 153", "note": "Its form is shallow in r²SCAN, and may ionise in a larger cell.", "r²SCAN": 414.6, "LAK": 436.2, "HSE06": 443.7}, {"member": "cell 4, site 109", "note": "Its form is shallow in r²SCAN, and may ionise in a larger cell.", "r²SCAN": 361.3, "LAK": 386.6, "HSE06": 411.1}, {"member": "cell 4, site 139", "note": "Its form is shallow in r²SCAN, and may ionise in a larger cell.", "r²SCAN": 179.2, "LAK": 178.0, "HSE06": 197.8}, {"member": "cell 5, site 105", "r²SCAN": 314.4, "LAK": 323.4, "HSE06": 355.8}, {"member": "cell 5, site 127", "note": "Its form is shallow in r²SCAN, and may ionise in a larger cell. Its form lies over another that a wider search found at its site. Its form relaxes to another structure in HSE06.", "r²SCAN": 18.0, "LAK": 13.5, "HSE06": 15.9}, {"member": "cell 5, site 127, from a later search", "note": "Its form is shallow in r²SCAN, and may ionise in a larger cell.", "r²SCAN": 18.5, "LAK": 14.0, "HSE06": 16.3}, {"member": "cell 5, site 148", "note": "Its form is shallow in r²SCAN, and may ionise in a larger cell.", "r²SCAN": 195.8, "LAK": 192.9, "HSE06": 211.7}, {"member": "cell 6, site 148", "note": "Its form is shallow in r²SCAN, and may ionise in a larger cell.", "r²SCAN": 123.0, "LAK": 116.3, "HSE06": 137.1}, {"member": "cell 6, site 82", "note": "Its form is shallow in r²SCAN, and may ionise in a larger cell.", "r²SCAN": 156.1, "LAK": 155.1, "HSE06": 169.7}, {"member": "cell 7, site 131", "note": "Its form is shallow in r²SCAN, and may ionise in a larger cell.", "r²SCAN": 152.9, "LAK": 147.4, "HSE06": 172.1}, {"member": "cell 7, site 147", "r²SCAN": 31.0, "LAK": 24.0, "HSE06": 43.1}, {"member": "cell 7, site 151", "note": "Its form is shallow in r²SCAN, and may ionise in a larger cell.", "r²SCAN": 363.1, "LAK": 374.2, "HSE06": 400.6}], "agreement": {"margin": 1.0, "all methods": {"on_each_member's_sign": {"agree": 17, "disagree": 0}, "on_each_pair's_order": {"agree": 132, "disagree": 3, "too_close_to_tell": 1}}, "LAK against r²SCAN": {"on_each_member's_sign": {"agree": 17, "disagree": 0}, "on_each_pair's_order": {"agree": 133, "disagree": 2, "too_close_to_tell": 1}, "mean_difference": 5.78, "mean_absolute_difference_as_percent_of_the_mean_size": 4.0, "mean_absolute_difference_in_changes_between_members_as_percent_of_their_mean_size": 7.4}, "HSE06 against r²SCAN": {"on_each_member's_sign": {"agree": 17, "disagree": 0}, "on_each_pair's_order": {"agree": 132, "disagree": 3, "too_close_to_tell": 1}, "mean_difference": 24.4, "mean_absolute_difference_as_percent_of_the_mean_size": 10.4, "mean_absolute_difference_in_changes_between_members_as_percent_of_their_mean_size": 10.3}}}, {"quantity": "¹¹⁵In's isotropic coupling at the metal with the most spin at charge +1, in MHz", "methods_and_checks": ["Plane-wave PAW DFT in VASP 6.6.1, with the potentials In_d, Ga_d_GW, Zn, O and H, at 450 eV, in a periodic amorphous cell of about 72 metal atoms, made self-consistent at the one k-point (¼, ¼, ¼). Each run begins with a rough one in PBEsol, which in a charged cell gives a BRMIX warning, as it starts from neutral atoms. Every run is a single point at a structure that r²SCAN relaxed in our DFT code, in a cell that a learned potential had quenched. A defect's structure is a minimum from a search about one site. It needn't be the lowest there, nor its charge the stable one. The cell has one defect for about 100 O, and a uniform background cancels any charge. Its O are matched to the perfect film's by the least movement, which also names any vacant site, and a distance from the defect is from the nearest of that site and its H. r²SCAN and LAK are meta-GGAs, and HSE06 is a screened hybrid. A hyperfine coupling, as ESR or ENDOR sees it, is between the cell's one unpaired electron and a nucleus, with the atoms at rest, scalar relativity and no spin–orbit coupling. It has an isotropic (Fermi contact) part and a dipolar one, and its principal values include both. The core's polarisation is included for O, and left out for the metals. The nuclear g-factors are 5.586 for ¹H, −0.758 for ¹⁷O, 1.231 for ¹¹⁵In, 1.344 for ⁶⁹Ga and 0.350 for ⁶⁷Zn, from PySCF's table. An atom's spin is that within its own sphere, so the atoms' spins add up to less than one, and H's small sphere holds only about 37% of a neutral H atom's. The spread is the share of the atoms over which the spin lies, by the participation ratio of their spins' sizes. The pattern's standard deviation is that in field of all the ESR lines together, resolved splittings included, from the couplings of all the cell's In, Ga and H, taken as those isotopes, over all directions, at a g of 2 and in a much greater field. It isn't one line's width, and where one nucleus gives most of it, ESR may see separate lines. In, Ga and Zn count as bonded to O within 2.65, 2.35 and 2.5 Å, and to H within 2.45, 2.2 and 2.25, and H to O within 1.3. Such a form is almost never the stable one, and many sites have none. Of about 2,100, 99% lay over the mean of the two neighbouring charges in HSE06, and a neutral H atom by 1.7 to 3.2 eV. In eight small radicals in r²SCAN, each element's largest principal values were on average within 3% of those of PySCF with all electrons. In another, whose spin lies in a p orbital of O, r²SCAN's isotropic part there was 50% too large, and HSE06's 4%. At a Zn with spin in its d shell, the core's term that is left out can exceed the isotropic coupling. In six defects' cells in r²SCAN, four k-points moved the largest isotropic coupling by at most 3%, though in three the gap closed, so a larger cell, which wasn't tried, might not hold the electron so. LAK's and HSE06's values are at r²SCAN's structure, and would differ at their own. No second code has repeated a film. Against the largest principal values at ten nuclei, of interstitial Zn in ZnSe, H in CaF₂, muonium in MgO and the radicals ZnH, GaO and InO, HSE06's median miss was 5%, with eight within 30%, which passes our bars of 15% and three quarters. r²SCAN's was 5%, and LAK's 6%. But the only Ga and In among them, in GaO and InO, were 46 and 68% too small in HSE06, 30 and 44% in r²SCAN, and 10 and 12% in LAK. We found no measured coupling of a vacancy, or in a film."], "members": [{"member": "cell 1, site 74, In 10 (4 O)", "note": "Its form is shallow in r²SCAN, and may ionise in a larger cell.", "r²SCAN": 4940.0, "LAK": 5151.0, "HSE06": 5351.0}, {"member": "cell 1, site 87, In 25 (4 O)", "note": "Its form is shallow in r²SCAN, and may ionise in a larger cell.", "r²SCAN": 2938.0, "LAK": 3026.0, "HSE06": 3217.0}, {"member": "cell 1, site 97, In 21 (4 O)", "note": "Its form is shallow in r²SCAN, and may ionise in a larger cell.", "r²SCAN": 3222.0, "LAK": 3341.0, "HSE06": 3490.0}, {"member": "cell 2, site 108, In 29 (3 O)", "r²SCAN": 1940.0, "LAK": 2026.0, "HSE06": 2161.0}, {"member": "cell 2, site 93, In 11 (4 O)", "note": "Its form is shallow in r²SCAN, and may ionise in a larger cell.", "r²SCAN": 3548.0, "LAK": 3704.0, "HSE06": 3951.0}, {"member": "cell 3, site 153, In 12 (4 O)", "note": "Its form is shallow in r²SCAN, and may ionise in a larger cell.", "r²SCAN": 4023.0, "LAK": 4239.0, "HSE06": 4307.0}, {"member": "cell 4, site 109, In 32 (5 O)", "note": "Its form is shallow in r²SCAN, and may ionise in a larger cell.", "r²SCAN": 3485.0, "LAK": 3744.0, "HSE06": 3975.0}, {"member": "cell 4, site 139, In 25 (5 O)", "note": "Its form is shallow in r²SCAN, and may ionise in a larger cell.", "r²SCAN": 1737.0, "LAK": 1727.0, "HSE06": 1919.0}, {"member": "cell 5, site 105, In 20 (4 O)", "r²SCAN": 3061.0, "LAK": 3148.0, "HSE06": 3464.0}, {"member": "cell 5, site 148, In 22 (4 O)", "note": "Its form is shallow in r²SCAN, and may ionise in a larger cell.", "r²SCAN": 1780.0, "LAK": 1781.0, "HSE06": 1934.0}, {"member": "cell 6, site 148, In 5 (4 O)", "note": "Its form is shallow in r²SCAN, and may ionise in a larger cell.", "r²SCAN": 1113.0, "LAK": 1072.0, "HSE06": 1242.0}, {"member": "cell 6, site 82, In 28 (4 O)", "note": "Its form is shallow in r²SCAN, and may ionise in a larger cell.", "r²SCAN": 1152.0, "LAK": 1182.0, "HSE06": 1252.0}, {"member": "cell 7, site 131, In 5 (5 O)", "note": "Its form is shallow in r²SCAN, and may ionise in a larger cell.", "r²SCAN": 1483.0, "LAK": 1429.0, "HSE06": 1671.0}, {"member": "cell 7, site 151, In 23 (4 O)", "note": "Its form is shallow in r²SCAN, and may ionise in a larger cell.", "r²SCAN": 3535.0, "LAK": 3645.0, "HSE06": 3902.0}], "agreement": {"margin": 10.0, "all methods": {"on_each_member's_sign": {"agree": 14, "disagree": 0}, "on_each_pair's_order": {"agree": 88, "disagree": 2, "too_close_to_tell": 1}}, "LAK against r²SCAN": {"on_each_member's_sign": {"agree": 14, "disagree": 0}, "on_each_pair's_order": {"agree": 89, "disagree": 2}, "mean_difference": 89.9, "mean_absolute_difference_as_percent_of_the_mean_size": 3.9, "mean_absolute_difference_in_changes_between_members_as_percent_of_their_mean_size": 8.4}, "HSE06 against r²SCAN": {"on_each_member's_sign": {"agree": 14, "disagree": 0}, "on_each_pair's_order": {"agree": 88, "disagree": 2, "too_close_to_tell": 1}, "mean_difference": 277.0, "mean_absolute_difference_as_percent_of_the_mean_size": 10.2, "mean_absolute_difference_in_changes_between_members_as_percent_of_their_mean_size": 10.4}}}, {"quantity": "⁶⁷Zn's isotropic coupling at the metal with the most spin at charge +1, in MHz", "methods_and_checks": ["Plane-wave PAW DFT in VASP 6.6.1, with the potentials In_d, Ga_d_GW, Zn, O and H, at 450 eV, in a periodic amorphous cell of about 72 metal atoms, made self-consistent at the one k-point (¼, ¼, ¼). Each run begins with a rough one in PBEsol, which in a charged cell gives a BRMIX warning, as it starts from neutral atoms. Every run is a single point at a structure that r²SCAN relaxed in our DFT code, in a cell that a learned potential had quenched. A defect's structure is a minimum from a search about one site. It needn't be the lowest there, nor its charge the stable one. The cell has one defect for about 100 O, and a uniform background cancels any charge. Its O are matched to the perfect film's by the least movement, which also names any vacant site, and a distance from the defect is from the nearest of that site and its H. r²SCAN and LAK are meta-GGAs, and HSE06 is a screened hybrid. A hyperfine coupling, as ESR or ENDOR sees it, is between the cell's one unpaired electron and a nucleus, with the atoms at rest, scalar relativity and no spin–orbit coupling. It has an isotropic (Fermi contact) part and a dipolar one, and its principal values include both. The core's polarisation is included for O, and left out for the metals. The nuclear g-factors are 5.586 for ¹H, −0.758 for ¹⁷O, 1.231 for ¹¹⁵In, 1.344 for ⁶⁹Ga and 0.350 for ⁶⁷Zn, from PySCF's table. An atom's spin is that within its own sphere, so the atoms' spins add up to less than one, and H's small sphere holds only about 37% of a neutral H atom's. The spread is the share of the atoms over which the spin lies, by the participation ratio of their spins' sizes. The pattern's standard deviation is that in field of all the ESR lines together, resolved splittings included, from the couplings of all the cell's In, Ga and H, taken as those isotopes, over all directions, at a g of 2 and in a much greater field. It isn't one line's width, and where one nucleus gives most of it, ESR may see separate lines. In, Ga and Zn count as bonded to O within 2.65, 2.35 and 2.5 Å, and to H within 2.45, 2.2 and 2.25, and H to O within 1.3. Such a form is almost never the stable one, and many sites have none. Of about 2,100, 99% lay over the mean of the two neighbouring charges in HSE06, and a neutral H atom by 1.7 to 3.2 eV. In eight small radicals in r²SCAN, each element's largest principal values were on average within 3% of those of PySCF with all electrons. In another, whose spin lies in a p orbital of O, r²SCAN's isotropic part there was 50% too large, and HSE06's 4%. At a Zn with spin in its d shell, the core's term that is left out can exceed the isotropic coupling. In six defects' cells in r²SCAN, four k-points moved the largest isotropic coupling by at most 3%, though in three the gap closed, so a larger cell, which wasn't tried, might not hold the electron so. LAK's and HSE06's values are at r²SCAN's structure, and would differ at their own. No second code has repeated a film. Against the largest principal values at ten nuclei, of interstitial Zn in ZnSe, H in CaF₂, muonium in MgO and the radicals ZnH, GaO and InO, HSE06's median miss was 5%, with eight within 30%, which passes our bars of 15% and three quarters. r²SCAN's was 5%, and LAK's 6%. But the only Ga and In among them, in GaO and InO, were 46 and 68% too small in HSE06, 30 and 44% in r²SCAN, and 10 and 12% in LAK. We found no measured coupling of a vacancy, or in a film."], "members": [{"member": "cell 5, site 127, Zn 51 (3 O)", "note": "Its form is shallow in r²SCAN, and may ionise in a larger cell. Its form lies over another that a wider search found at its site. Its form relaxes to another structure in HSE06.", "r²SCAN": 377.0, "LAK": 382.0, "HSE06": 394.0}, {"member": "cell 5, site 127, from a later search, Zn 51 (3 O)", "note": "Its form is shallow in r²SCAN, and may ionise in a larger cell.", "r²SCAN": 375.0, "LAK": 381.0, "HSE06": 394.0}, {"member": "cell 7, site 147, Zn 37 (3 O)", "r²SCAN": 228.0, "LAK": 227.0, "HSE06": 233.0}], "agreement": {"margin": 10.0, "all methods": {"on_each_member's_sign": {"agree": 3, "disagree": 0}, "on_each_pair's_order": {"agree": 2, "disagree": 0, "too_close_to_tell": 1}}, "LAK against r²SCAN": {"on_each_member's_sign": {"agree": 3, "disagree": 0}, "on_each_pair's_order": {"agree": 2, "disagree": 0, "too_close_to_tell": 1}, "mean_difference": 3.33, "mean_absolute_difference_as_percent_of_the_mean_size": 1.2, "mean_absolute_difference_in_changes_between_members_as_percent_of_their_mean_size": 4.7}, "HSE06 against r²SCAN": {"on_each_member's_sign": {"agree": 3, "disagree": 0}, "on_each_pair's_order": {"agree": 2, "disagree": 0, "too_close_to_tell": 1}, "mean_difference": 13.7, "mean_absolute_difference_as_percent_of_the_mean_size": 4.2, "mean_absolute_difference_in_changes_between_members_as_percent_of_their_mean_size": 9.4}}}]}